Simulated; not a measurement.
{"material": "Mo3Pd2N", "space_group": "P4_132 (213)", "method": "Plane-wave PAW DFT in our DFT code, on a perfect, fully ordered crystal, which may really be disordered, or stable only at another pressure or temperature. The main method, r²SCAN, relaxed it at 0 K within its space group, and searched its primitive cell for a lower electronic or magnetic state. Its Fermi surface is in r²SCAN, PBEsol, LAK (the meta-GGA of Lebeda, Aschebrock and Kümmel), HSE06 and r²SCAN with spin–orbit coupling, all from that structure and any moments, with no further search. Spin–orbit coupling is left out unless it's named. The interpolated bands were cut into sheets at a row of energies, for a thermal mean at 295 K, and Chambers's formula was summed over the electrons' semiclassical orbits on them, without magnetic breakdown. Except in any section on phonons, the scattering isn't calculated. Every state is assumed to have either the same mean free path λ or the same relaxation time, whose size then cancels from the weak-field Hall coefficient. In r²SCAN with spin–orbit coupling the sheets are the program's coarser ones, since the run with the usual ones failed. The Hall tensors for assumed scattering in r²SCAN, PBEsol, LAK, HSE06 and r²SCAN with spin–orbit coupling, at 295 K, and any bands' parts of them, come instead from further runs, in which our own code summed the weak-field limit of Chambers's formula over the sheets' triangles, with no orbits. Those sheets were cut at the usual accuracy. In r²SCAN, PBEsol and LAK that sum took a denser row of energies, since its terms change sharply with energy.", "definitions": "The Hall tensor R is that of E = (R B) × J, and is negative for electrons. Its mean is a third of its trace. The Hall density is 1/|eR|, from that mean, and counts the carriers only for a single round pocket. ρλ is the resistivity times an equal path, and its mean is that of the mean conductivity. The Hall mobility is the size of the mean R over the mean resistivity, so in an anisotropic metal it mixes directions. It's left out where the anisotropy is extreme, or puts it above the mobility for every choice of axes. The ballistic conductance is per area of the named plane. x lies along a, y in the plane of a and b, and z at right angles to both.", "tests": "Our tests, as shares of a Hall tensor's largest component (or of 0.5e-10 m³/C, if that is more), for assumed scattering: in the main method, finer meshes and sheets moved about 4,000 metals' tensors at 0 K by a median 0.3%, about one in 100 by over 10%, and the worst by 56%. Our own sum over the triangles stands in for the orbits where the usual sheets failed, where ρλ differs over tenfold between directions, or where the tensors at 0 and 295 K lie very far apart. In PBEsol, VASP with BoltzTraP2 repeated 131 cells of up to 8 atoms within a median 2.5% for equal paths and 5% for equal times, though a tenth were over about 20% off, and the worst 73%. The finer settings moved the mean transverse magnetoresistance at 100 T nm by a median 0.3% of itself and up to 20%, where it's over 0.001%. HSE06's k-mesh is twice as coarse as the others', and neither it nor the phonons' meshes were tested.", "lab_check": "Our Hall coefficients missed their lab check, which was fixed beforehand for equal paths. In 15 nonmagnetic compounds at room temperature, two of them silicides and none an aluminide, the main method's differed from the measured ones by a median 59%, with one sign wrong, and 5 of 14 elements' signs were wrong too. For equal times the compounds' differed by 57%, with no sign wrong. With the phonons' own scattering they differed by 39%, with no sign wrong, in the 14 that gave a value. Most of the measurements are of films or were read off figures, and three doubtful ones were left out. Other studies of three of our worst misses, which we looked for only afterwards, differ from those used by up to tenfold and lie nearer to ours, so these figures may overstate our errors up to twofold.", "series": ["Crystals in P4_132 with 12 Mo, 4 N and 8 X in the primitive cell: Hall coefficients"], "doubts": ["Some of these results are doubtful; see the notes after them."], "with_the_phonons'_scattering": "Its phonons weren't calculated, so its stability is unchecked too.", "Hall_coefficient_at_295_K_for_assumed_scattering_1e-10_m3_C": {"r²SCAN": {"equal_mean_free_paths": 2.77, "equal_relaxation_times": -3.23}, "PBEsol": {"equal_mean_free_paths": -0.605, "equal_relaxation_times": -4.33}, "LAK": {"equal_mean_free_paths": 6.53, "equal_relaxation_times": -1.88}, "HSE06": {"equal_mean_free_paths": 11.8, "equal_relaxation_times": 5.63}, "r²SCAN with spin–orbit coupling": {"equal_mean_free_paths": 5.21, "equal_relaxation_times": -2.19}}, "its_mean_for_equal_paths": {"sign": "The methods disagree on its sign.", "range_across_methods_1e-10_m3_C": 12.4, "as_percent_of_their_mean_size": 230.0, "equal_times_give_the_opposite_sign_in": ["r²SCAN", "LAK", "r²SCAN with spin–orbit coupling"]}, "from_that_mean": {"PBEsol": {"sign": "as of electrons", "Hall_density_1e22_per_cm3": 10.3, "Hall_density_per_atom": 1.37, "Hall_mobility_for_each_nm_of_path_cm2_V_s": 0.119}, "HSE06": {"sign": "as of holes", "Hall_density_1e22_per_cm3": 0.53, "Hall_density_per_atom": 0.0702, "Hall_mobility_for_each_nm_of_path_cm2_V_s": 2.24}}, "by_band_in_r²SCAN_for_equal_paths": {"about": "The bands near the Fermi level, upwards in energy, but for those with next to no part. Two that a screw axis sticks together on a face of the zone count as one.", "bands": [{"percent_of_the_conductivity": 55.7, "part_of_the_mean_Hall_coefficient_1e-10_m3_C": 21.3}, {"percent_of_the_conductivity": 44.3, "part_of_the_mean_Hall_coefficient_1e-10_m3_C": -18.6}]}, "magnetoresistance": {"about": "The rise of the resistivity in a field, in % and to no finer than 0.001, for equal paths. It depends only on the field times the path. A mean is over fields and currents along x, y and z. These values have no lab check.", "transverse_mean": {"r²SCAN": {"100 T nm": 3.7, "1000 T nm": 89.0}, "PBEsol": {"100 T nm": 3.6, "1000 T nm": 84.0}, "LAK": {"100 T nm": 3.8, "1000 T nm": 95.0}, "HSE06": {"100 T nm": 3.7, "1000 T nm": 100.0}, "r²SCAN with spin–orbit coupling": {"100 T nm": 4.4, "1000 T nm": 95.0}}, "longitudinal_mean": {"r²SCAN": {"100 T nm": 2.3, "1000 T nm": 28.0}, "PBEsol": {"100 T nm": 2.2, "1000 T nm": 26.0}, "LAK": {"100 T nm": 2.2, "1000 T nm": 28.0}, "HSE06": {"100 T nm": 2.4, "1000 T nm": 30.0}, "r²SCAN with spin–orbit coupling": {"100 T nm": 2.3, "1000 T nm": 23.0}}}, "Fermi_surface": {"r²SCAN": {"rho_lambda_1e-16_ohm_m2": 52.5, "mean_speed_1e5_m_s": 2.36, "ballistic_conductance_1e15_S_m2": {"(001)": 0.149, "(110)": 0.138, "(111)": 0.142}}, "PBEsol": {"rho_lambda_1e-16_ohm_m2": 50.8, "mean_speed_1e5_m_s": 2.23, "ballistic_conductance_1e15_S_m2": {"(001)": 0.154, "(110)": 0.142, "(111)": 0.147}}, "LAK": {"rho_lambda_1e-16_ohm_m2": 53.2, "mean_speed_1e5_m_s": 2.36, "ballistic_conductance_1e15_S_m2": {"(001)": 0.147, "(110)": 0.136, "(111)": 0.141}}, "HSE06": {"rho_lambda_1e-16_ohm_m2": 52.5, "mean_speed_1e5_m_s": 2.87, "ballistic_conductance_1e15_S_m2": {"(001)": 0.15, "(110)": 0.138, "(111)": 0.142}}, "r²SCAN with spin–orbit coupling": {"rho_lambda_1e-16_ohm_m2": 54.0, "mean_speed_1e5_m_s": 2.31, "ballistic_conductance_1e15_S_m2": {"(001)": 0.144, "(110)": 0.134, "(111)": 0.138}}}, "at_0_K": {"Hall_coefficient_1e-10_m3_C": {"r²SCAN": {"equal_mean_free_paths": -0.28, "equal_relaxation_times": -2.6}, "PBEsol": {"equal_mean_free_paths": -3.65, "equal_relaxation_times": -4.05}, "LAK": {"equal_mean_free_paths": 4.71, "equal_relaxation_times": -0.714}, "HSE06": {"equal_mean_free_paths": 11.3, "equal_relaxation_times": 6.23}, "r²SCAN with spin–orbit coupling": {"equal_mean_free_paths": 6.08, "equal_relaxation_times": 3.14}}, "largest_change_of_a_component_with_finer_meshes_and_sheets_in_r²SCAN": {"equal_mean_free_paths": {"1e-10_m3_C": 0.023, "percent_of_the_largest_component": 8.0}, "equal_relaxation_times": {"1e-10_m3_C": 0.039, "percent_of_the_largest_component": 1.5}}}, "copper_calculated_likewise": {"Hall_coefficient_at_295_K_1e-10_m3_C": {"with_the_phonons'_scattering": {"r²SCAN": -0.399, "PBEsol": -0.389, "RPBE": -0.477}, "equal_mean_free_paths": {"r²SCAN": -0.357, "PBEsol": -0.358, "LAK": -0.35, "HSE06": -0.375}, "equal_relaxation_times": {"r²SCAN": -0.452, "PBEsol": -0.453, "LAK": -0.444, "HSE06": -0.472}}, "transverse_magnetoresistance_at_100_T_nm_percent": {"r²SCAN": 0.027, "PBEsol": 0.027, "LAK": 0.027, "HSE06": 0.028}}, "structure_in_r²SCAN": {"conventional_cell": {"lengths_A": [6.8237, 6.8237, 6.8237], "angles_deg": [90.0, 90.0, 90.0]}, "primitive_vectors_A": [[6.8237, 0.0, 0.0], [0.0, 6.8237, 0.0], [0.0, 0.0, 6.8237]], "fractional_sites": [["Mo", 0.125, 0.2021, 0.4521], ["Mo", 0.375, 0.7979, 0.9521], ["Mo", 0.875, 0.7021, 0.0479], ["Mo", 0.625, 0.2979, 0.5479], ["Mo", 0.4521, 0.125, 0.2021], ["Mo", 0.9521, 0.375, 0.7979], ["Mo", 0.0479, 0.875, 0.7021], ["Mo", 0.5479, 0.625, 0.2979], ["Mo", 0.2021, 0.4521, 0.125], ["Mo", 0.7979, 0.9521, 0.375], ["Mo", 0.7021, 0.0479, 0.875], ["Mo", 0.2979, 0.5479, 0.625], ["Pd", 0.0603, 0.0603, 0.0603], ["Pd", 0.4397, 0.9397, 0.5603], ["Pd", 0.9397, 0.5603, 0.4397], ["Pd", 0.5603, 0.4397, 0.9397], ["Pd", 0.8103, 0.3103, 0.1897], ["Pd", 0.6897, 0.6897, 0.6897], ["Pd", 0.3103, 0.1897, 0.8103], ["Pd", 0.1897, 0.8103, 0.3103], ["N", 0.375, 0.375, 0.375], ["N", 0.125, 0.625, 0.875], ["N", 0.625, 0.875, 0.125], ["N", 0.875, 0.125, 0.625]]}, "notes_on_the_results": {"doubts": ["In HSE06 the program warned of a possible lower state, with a gap or unpaired spins, though true metals can get that warning too. None was searched for.", "The mean Hall coefficient's sign depends on the scattering: r²SCAN's for equal paths is the opposite of that for equal times, and so may be wrong.", "In r²SCAN its bands' parts of the mean Hall coefficient for equal paths nearly cancel, so unequal scattering could change even its sign.", "In HSE06 and r²SCAN with spin–orbit coupling the Hall tensor's terms change sharply with energy, which our row of energies may not resolve, so at 295 K it may be 10% off or more."]}, "run_times": ["r²SCAN relaxation of the crystal, with a search for lower electronic states, in our DFT code (24 atoms): 195 s on 32 vCPUs (Intel Xeon).", "r²SCAN Fermi sheets at 295 K, with their orbits in a magnetic field, in our DFT code (24 atoms): 153 s on 16 vCPUs (Intel Xeon).", "r²SCAN Fermi sheets at 0 K, with their orbits in a magnetic field, in our DFT code, 2 runs (24 atoms): 38 to 72 s each on 16 vCPUs (AMD EPYC).", "PBEsol Fermi sheets at 295 K, with their orbits in a magnetic field, in our DFT code (24 atoms): 96 s on 16 vCPUs (AMD EPYC).", "PBEsol Fermi sheets at 0 K, with their orbits in a magnetic field, in our DFT code (24 atoms): 40 s on 16 vCPUs (Intel Xeon).", "LAK Fermi sheets at 295 K, with their orbits in a magnetic field, in our DFT code (24 atoms): 133 s on 16 vCPUs (Intel Xeon).", "LAK Fermi sheets at 0 K, with their orbits in a magnetic field, in our DFT code (24 atoms): 82 s on 16 vCPUs (AMD EPYC 9755).", "HSE06 Fermi sheets at 295 K, with their orbits in a magnetic field, in our DFT code (24 atoms): 715 s on 16 vCPUs (AMD EPYC 9755).", "HSE06 Fermi sheets at 0 K, with their orbits in a magnetic field, in our DFT code (24 atoms): 512 s on 16 vCPUs (Intel Xeon).", "r²SCAN with spin–orbit coupling Fermi sheets at 295 K, with their orbits in a magnetic field, in our DFT code, in which at least one calculation stopped for want of memory: 504 s on 16 vCPUs (AMD EPYC).", "r²SCAN with spin–orbit coupling Fermi sheets at 295 K, with their orbits in a magnetic field, in our DFT code (24 atoms): 561 s on 16 vCPUs (Intel Xeon).", "r²SCAN with spin–orbit coupling Fermi sheets at 0 K, with their orbits in a magnetic field, in our DFT code (24 atoms): 1,910 s on 16 vCPUs (Intel Xeon).", "r²SCAN Fermi sheets at 295 K, for the sum over their triangles, in our DFT code, 2 runs (24 atoms): 329 to 362 s each on 16 vCPUs (AMD EPYC, Intel Xeon).", "PBEsol Fermi sheets at 295 K, for the sum over their triangles, in our DFT code, 2 runs (24 atoms): 268 to 380 s each on 16 vCPUs (AMD EPYC).", "LAK Fermi sheets at 295 K, for the sum over their triangles, in our DFT code, 2 runs (24 atoms): 121 to 317 s each on 16 vCPUs (AMD EPYC).", "HSE06 Fermi sheets at 295 K, for the sum over their triangles, in our DFT code (24 atoms): 1,203 s on 16 vCPUs (Intel Xeon).", "r²SCAN with spin–orbit coupling Fermi sheets at 295 K, for the sum over their triangles, in our DFT code, in which at least one calculation stopped for want of memory: 397 s on 16 vCPUs (Intel Xeon).", "r²SCAN with spin–orbit coupling Fermi sheets at 295 K, for the sum over their triangles, in our DFT code (24 atoms): 768 s on 32 vCPUs (AMD EPYC)."]}